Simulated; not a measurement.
{"formula": "PtSO4", "space_group": "Ibam", "property": "spin–orbit splittings at the band edges", "method": {"name": "r²SCAN with spin–orbit coupling", "program": "dft", "known_error": "In our tests on 11 semiconductors with no atom heavier than tellurium, r²SCAN's split-off energies were typically 5% under the measured ones (in Carrier and Wei, arXiv:cond-mat/0403409), while its gaps are usually too narrow, and its spin splittings have had only one test against measurement (Sakano et al., arXiv:1205.3005)."}, "notes": ["The bands, and so the gap, were made self-consistent with spin–orbit coupling, with no atom moved.", "The crystal has an inversion, which with time reversal keeps every level twofold, so no band's spins are split.", "Coordinates of k are in the reciprocal axes of the conventional cell.", "The remaining notes are on the crystal's structure and ground state.", "In our tests on compounds of Rh, Ir, Pd, Pt or Au with oxygen or a halogen, the gap in r²SCAN+rVV10 was typically 30 to 50% narrower than HSE06's, which may itself be too wide."], "caution": "The crystal's structure or ground state is in some doubt; see the notes after the results.", "values": {"r²SCAN_gap_without_the_coupling_eV": 1.64, "r²SCAN_gap_with_the_coupling_eV": 1.59, "valence_top_at": "zone-boundary point k = (0.5, 0.5, 0)", "conduction_bottom_at": "Γ", "valence_spin_splitting_meV": 0, "valence_spin_splitting_coefficient_α_eV_Å": 0, "conduction_spin_splitting_meV": 0, "conduction_spin_splitting_coefficient_α_eV_Å": 0}, "structure": {"cell": {"a": 4.067, "b": 8.272, "c": 8.808}, "sites": [["Pt", "4c", 0, 0, 0], ["S", "4b", 0.5, 0, 0.25], ["O", "16k", 0.2057, 0.3904, 0.155]], "relaxed_in": "r²SCAN+rVV10", "starting_structure": "a calculated one from the Open Quantum Materials Database"}, "ground_state": {"method": "r²SCAN+rVV10", "program": "dft", "energy_above_hull_meV_per_atom": 13, "magnetic_order": "none"}, "notes_on_the_results": {"notes": ["Without the coupling, neither edge is a threefold level that lies clear of the other bands, so no split-off energy is given.", "The remaining notes are on the crystal's structure and ground state.", "The crystal lies 13 meV per atom above another structure of this formula, one from OQMD in space group P4_2/m."]}, "run_times": {"this_property": ["r²SCAN single point, 2 runs (12 atoms): 6 s (81 k-points) and 12 s (320 k-points) on 4 vCPUs (AMD EPYC).", "r²SCAN single point with band energies, 3 runs (12 atoms, 81 k-points): from 8 s (bands at 11 k-points) to 15 s (bands at 101 k-points) on 4 vCPUs (AMD EPYC), summing to 33 s.", "r²SCAN+SOC single point with band energies (12 atoms, 81 k-points, with a search for the band edges over many further k-points): 10 s on 16 vCPUs (AMD EPYC).", "Together these used 6.1 vCPU-minutes."]}}